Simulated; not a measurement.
{"formula": "C9H10N3O9Sm", "space_group": "P-1", "property": "effective masses", "method": {"name": "r²SCAN+rVV10 without spin–orbit coupling or phonons, as the bare bands' conductivity masses, averaged over each edge's carriers at 300 K", "program": "Our DFT code and BoltzTraP2 26.3.1"}, "notes": ["A carrier's mass is the harmonic mean over directions.", "The distance to the next band is the least at one k-point, among the states within 0.1 eV of the edge.", "A density-of-states mass gives the effective density of states at 300 K, and can lie under the conductivity mass where a band isn't parabolic.", "Real 4f levels, which are left out, can lie within the gap, and then take the place of a band edge.", "Values are capped at 50 mₑ. A heavier mass is only rough, and the interpolation's noise can make it far too light.", "Coordinates of k are in the reciprocal axes of the conventional cell.", "The remaining notes are on the crystal's structure and ground state.", "Sm is calculated as trivalent, with its 4f electrons held in the core, so their moment and levels are left out. Its PAW file is pslibrary's, regenerated with an added f projector that was set by agreement with VASP.", "Sm's empty 4f level may really lie below the conduction band, and narrow the gap.", "The gap in r²SCAN+rVV10 is usually too narrow, unless a real 4f level lies inside it."], "caution": "Some of these results are doubtful; see the notes after them.", "structure": {"cell": {"a": 8.037, "b": 9.091, "c": 10.042, "alpha": 66.13, "beta": 73.1, "gamma": 81.78}, "sites": [["Sm", "2i", 0.1172, 0.4494, 0.1985], ["C", "2i", 0.0261, 0.5894, 0.4567], ["C", "2i", 0.0708, 0.7858, 0.8746], ["C", "2i", 0.185, 0.9197, 0.836], ["C", "2i", 0.2237, 0.9495, 0.9518], ["C", "2i", 0.2548, 1.01, 0.6848], ["C", "2i", 0.3329, 0.0701, 0.9201], ["C", "2i", 0.3704, 0.128, 0.6521], ["C", "2i", 0.4092, 0.1564, 0.7673], ["C", "2i", 0.4804, 0.4598, 0.9516], ["O", "2i", -0.0004, 0.7897, 0.7759], ["O", "2i", 0.0086, 0.3237, 0.4676], ["O", "2i", 0.0495, 0.6708, 0.0013], ["O", "2i", 0.0996, 0.6326, 0.3195], ["O", "2i", 0.1816, 0.9603, 0.3761], ["O", "2i", 0.1958, 0.4978, 0.7311], ["O", "2i", 0.3249, 0.431, 0.9728], ["O", "2i", 0.3401, 0.2389, 0.2814], ["O", "2i", 0.3923, 0.5701, 0.1417], ["N", "2i", 0.442, 0.6831, 0.4569], ["N", "2i", 0.4653, 0.2309, 0.5167], ["N", "2i", 0.4738, 0.7253, 0.3078], ["H", "2i", 0.09, 0.0301, 0.3344], ["H", "2i", 0.1279, 0.8566, 0.4378], ["H", "2i", 0.1637, 0.8761, 0.0682], ["H", "2i", 0.2243, 0.9867, 0.597], ["H", "2i", 0.254, 0.4598, 0.8127], ["H", "2i", 0.2779, 0.5609, 0.6376], ["H", "2i", 0.3037, 0.1271, 0.3226], ["H", "2i", 0.3585, 0.0954, 1.0087], ["H", "2i", 0.3987, 0.2449, 0.3527], ["H", "2i", 0.4152, 0.6688, 0.2639]], "relaxed_in": "r²SCAN+rVV10", "starting_structure": "a measured one from the Crystallography Open Database"}, "values": {"electron_mass_mₑ": 7.2, "electron_masses_by_direction_mₑ": {"at 20° from [110]": 4.5, "at 20° from [10−1]": 6.8, "at 16° from [1−11]": 22}, "electron_mass_within_layers_mₑ": 7.9, "electron_density_of_states_mass_mₑ": 6.2, "effective_density_of_conduction_states_at_300_K_per_cm3": 3.9e+20, "conduction_bottom_at": "zone-boundary point k = (0, 0.5, 0.5)", "distance_to_the_next_conduction_band_eV": 0.01, "hole_mass_mₑ": 9.0, "hole_masses_by_direction_mₑ": {"along c": 3.3, "at 4° from the normal to the bc plane": 42, "at 2° from the normal to the ac plane": "over 50"}, "hole_mass_within_layers_mₑ": 6.1, "hole_density_of_states_mass_mₑ": 10, "effective_density_of_valence_states_at_300_K_per_cm3": 7.9e+20, "valence_top_at": "zone-boundary point k = (0.5, 0, 0.5)", "distance_to_the_next_valence_band_eV": 0.04}, "ground_state": {"method": "r²SCAN+rVV10", "program": "our DFT code", "energy_above_hull_meV_per_atom": 159, "magnetic_order_without_4f_moments": "none"}, "notes_on_the_results": {"notes": ["Holes, whose edge lies at the zone-boundary point k = (0.5, 0, 0.5): 3.30 mₑ along c, 41.8 at 4° from the normal to the bc plane and 170 at 2° from the normal to the ac plane, with a harmonic mean of 9.01. Within the layers the mass runs from 3.30 mₑ along c to 41.8 at 2° from the normal to the bc plane, with a harmonic mean of 6.11. Their density-of-states mass, with all bands and valleys, is 9.98 mₑ. At the edge's own wavevector, the next band lies 0.23 eV lower. Among the states within 0.1 eV of the edge, that vertical distance falls to about 0.04 eV.", "The remaining notes are on the crystal's structure and ground state.", "Its volume ends 6% smaller than in the measured structure from which it began. The calculation leaves out thermal and zero-point expansion."], "on_the_method": {"known_error": "We have no test on bands as narrow as its electrons' and holes', whose masses depend strongly on the functional, and whose real carriers often hop as small polarons."}}, "run_times": {"this_property": ["Our DFT code, r²SCAN+rVV10 single point with band energies, 6 runs (64 atoms, 18 k-points): from 11 s (bands at 1 k-point) to 84 s (bands at 320 k-points) on 16 vCPUs (AMD EPYC), summing to 4.8 min.", "BoltzTraP2, band interpolation and Boltzmann transport (64 atoms, 8 bands, 491 irreducible k-points): 7 s on 4 vCPUs (AMD EPYC).", "Together these used 76 vCPU-minutes."]}}